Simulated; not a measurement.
{"formula": "AgCd2CoF8", "space_group": "Cmmm", "property": "plasma frequency and Fermi velocity", "method": {"name": "r²SCAN+U (U = 2.3 eV on Co)", "program": "The DFT code and BoltzTraP2 26.3.1", "known_error": "In our tests on 28 metals, its plasma frequencies missed the measured ones by 13% in the median and were mostly too high, most of all in the magnets Fe and FeSn, at 1.7 and 2.6 times the measured."}, "notes": ["BoltzTraP2 interpolated the bands from 468 irreducible k-points. The sums over the Fermi surface are at 300 K, without spin–orbit coupling. The plasma frequency is Drude's, unscreened. All electrons are taken to have one mean free path λ, which isn't calculated. Correlations that make electrons heavier are left out.", "These figures depend on the U, and this method can leave a real Mott insulator metallic.", "These are the figures of the magnetic order that is given, and can change much with that order.", "The remaining notes are on the crystal's structure and ground state.", "r²SCAN+U can choose the wrong magnetic order, or give one to a crystal that really has none."], "caution": "Some of these results are doubtful; see the notes after them.", "structure": {"cell": {"a": 6.948, "b": 7.006, "c": 6.976}, "sites": [["Ag", "2a", 0, 0, 0], ["Cd", "4l", 0, 0.5, 0.2575], ["Co", "2d", 0, 0, 0.5], ["F", "4g", 0.3065, 0, 0], ["F", "4h", 0.2884, 0, 0.5], ["F", "8n", 0, 0.1864, 0.2858]], "relaxed_in": "r²SCAN+U (U = 2.3 eV on Co)", "starting_structure": "a calculated one from the Alexandria database"}, "values": {"plasma_frequency_eV": 0.42, "rms_fermi_velocity_1e5_m_per_s": 1.19, "resistivity_times_mean_free_path_1e-16_ohm_m2": 374, "lowest_plasma_frequency_eV": 0.07, "highest_plasma_frequency_eV": 0.71, "resistivity_times_mean_free_path_along_best_axis_1e-16_ohm_m2": 131, "resistivity_times_mean_free_path_along_worst_axis_1e-16_ohm_m2": null}, "ground_state": {"method": "r²SCAN+U", "program": "dft", "energy_above_hull_meV_per_atom": 40, "magnetic_order": "antiferromagnetic", "kind_of_order_is_decided_in_this_method": false}, "notes_on_the_results": {"notes": ["The plasma frequency is 0.71 eV along c, 0.10 along a and 0.07 along b, with a root mean square of 0.42. On their own k-mesh, these sums have 0.066 states per eV and atom at the Fermi level.", "The resistivity times λ is 131 × 10⁻¹⁶ Ω m² along c, 4000 along a and 6200 along b, with a harmonic mean of 374. A product of over 999 isn't given as a value, since it is only rough, and the k-mesh's noise can make it far too low.", "A plasma frequency under 0.2 eV may be mostly the k-mesh's noise.", "In this method it has few carriers, whose number rests on a slight overlap of the bands, so these figures are only rough.", "The remaining notes are on the crystal's structure and ground state.", "The magnetic order is undecided, since the lowest states are too close to rank with confidence.", "The crystal comes out as a metal with its U, which suits insulators: a U favours moments, and an order of charges or orbitals that would open a gap can be missed."]}, "run_times": {"this_property": ["r²SCAN+U single point with band energies, 6 runs (24 atoms, 256 k-points, spin-polarised): from 84 s (bands at 66 k-points) to 2.7 min (bands at 179 k-points) on 16 vCPUs, summing to 14 min.", "BoltzTraP2, band interpolation and Boltzmann transport, 3 runs (24 atoms, 4 bands): from 2 s (66 irreducible k-points) to 3 s (468 irreducible k-points) on 4 vCPUs (Intel Xeon), summing to 7 s.", "Together these used 3.8 vCPU-hours."]}}